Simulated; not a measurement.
{"formula": "Ba12Rh2Au5", "space_group": "C2/m", "property": "plasma frequency and Fermi velocity", "method": {"name": "r²SCAN", "program": "The DFT code and BoltzTraP2 26.3.1", "known_error": "In our tests on 28 metals, its plasma frequencies missed the measured ones by 13% in the median and were mostly too high, most of all in the magnets Fe and FeSn, at 1.7 and 2.6 times the measured."}, "notes": ["BoltzTraP2 interpolated the bands from 1513 irreducible k-points. The sums over the Fermi surface are at 300 K, without spin–orbit coupling. The plasma frequency is Drude's, unscreened. All electrons are taken to have one mean free path λ, which isn't calculated. Correlations that make electrons heavier are left out."], "values": {"plasma_frequency_eV": 1.52, "rms_fermi_velocity_1e5_m_per_s": 2.49, "resistivity_times_mean_free_path_1e-16_ohm_m2": 56.7, "lowest_plasma_frequency_eV": 1.48, "highest_plasma_frequency_eV": 1.56, "resistivity_times_mean_free_path_along_best_axis_1e-16_ohm_m2": 56.0, "resistivity_times_mean_free_path_along_worst_axis_1e-16_ohm_m2": 57.7}, "structure": {"cell": {"a": 17.024, "b": 8.948, "c": 11.383, "beta": 107.77}, "sites": [["Ba", "4i", 0.0476, 0, 0.8378], ["Ba", "4i", 0.4719, 0, 0.1691], ["Ba", "8j", 0.1357, 0.2454, 0.5248], ["Ba", "8j", 0.1775, 0.2564, 0.142], ["Rh", "4g", 0, 0.2494, 0], ["Au", "2c", 0, 0, 0.5], ["Au", "4i", 0.2634, 0, 0.0257], ["Au", "4i", 0.2976, 0, 0.6285]], "relaxed_in": "r²SCAN", "starting_structure": "a calculated one from the Alexandria database"}, "ground_state": {"method": "r²SCAN", "program": "dft", "energy_above_hull_meV_per_atom": 47, "magnetic_order": "none"}, "notes_on_the_results": {"notes": ["The plasma frequency is 1.56 eV along b, 1.53 at 4° from [10−1] and 1.48 at 20° from [101], with a root mean square of 1.52. On their own k-mesh, these sums have 0.62 states per eV and atom at the Fermi level.", "The resistivity times λ is 56.0 × 10⁻¹⁶ Ω m² along b, 56.4 at 20° from [10−1] and 57.7 at 4° from [101], with a harmonic mean of 56.7."]}, "run_times": {"this_property": ["r²SCAN single point with band energies, 10 runs (19 atoms, 72 k-points): from 47 s (bands at 32 k-points) to 3.1 min (bands at 320 k-points) on 16 vCPUs (Intel Xeon), summing to 24 min.", "BoltzTraP2, band interpolation and Boltzmann transport, 5 runs (19 atoms, 9 bands): from 2 s (32 irreducible k-points) to 13 s (1,513 irreducible k-points) on 4 vCPUs, summing to 23 s.", "Together these used 6.3 vCPU-hours."]}}